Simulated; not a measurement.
{"formula": "Na3LiP2O7", "space_group": "C222_1", "property": "dielectric response", "method": {"name": "r²SCAN perturbation theory, at 0 K", "program": "dft", "known_error": "In our tests against measurements, in r²SCAN, electronic permittivities of main-group and closed-shell compounds were typically 4% too high (65 crystals), and static ones under 20 were 4% off (85, mostly measured at room temperature)."}, "notes": ["The indices and the reflectance, at normal incidence, hold well below the gap and above the vibrations, and the polarisability is by Clausius and Mossotti's relation. A single permittivity is a mean over directions, and the single index and the reflectance follow from the mean electronic permittivity. The principal indices are listed lowest first, and the birefringence is their spread.", "Tensors have x along a and y in the plane of a and b, and a Born tensor is that of the atom at its site's listed position, with a row for each direction of the field. An element's sites are numbered in the structure's order.", "The listed frequencies are harmonic, at Γ and transverse, with each degenerate set given once. Stability away from Γ wasn't calculated.", "The static permittivity is for a cell that keeps its shape, so it leaves out any part from a piezoelectric strain.", "The remaining notes are on the crystal's structure and ground state.", "The gap in r²SCAN is typically 20 to 30% too narrow, by our tests."], "values": {"static_permittivity": 7.35, "electronic_permittivity": 2.32, "ionic_permittivity": 5.03, "refractive_index": 1.52, "principal_refractive_indices": [1.518, 1.523, 1.527], "birefringence": 0.009, "reflectance_below_the_gap": 0.043, "electronic_polarisability_Å3_per_formula_unit": 11.1, "static_permittivity_tensor": [[5.39, 0, 0], [0, 8.09, 0], [0, 0, 8.57]], "electronic_permittivity_tensor": [[2.32, 0, 0], [0, 2.3, 0], [0, 0, 2.33]], "born_charges_e": [{"site": "Na1", "mean": 1.15, "tensor": [[1.16, 0, 0], [0, 1.14, 0.03], [0, -0.01, 1.14]]}, {"site": "Na2", "mean": 1.08, "tensor": [[1.08, -0.01, -0.01], [0.03, 1.06, 0.04], [-0.05, 0.01, 1.09]]}, {"site": "Li", "mean": 1.02, "tensor": [[0.99, 0, 0.18], [0, 1.18, 0], [-0.01, 0, 0.88]]}, {"site": "P", "mean": 3.15, "tensor": [[3.17, -0.01, -0.16], [0.17, 2.92, -0.13], [-0.17, 0.16, 3.37]]}, {"site": "O1", "mean": -1.71, "tensor": [[-1.49, 0, 0.91], [0, -1.22, 0], [0.98, 0, -2.41]]}, {"site": "O2", "mean": -1.48, "tensor": [[-1.54, 0.03, -0.41], [0.07, -1.11, 0], [-0.51, 0.03, -1.78]]}, {"site": "O3", "mean": -1.51, "tensor": [[-1.74, -0.5, -0.05], [-0.51, -1.57, -0.04], [-0.14, -0.08, -1.23]]}, {"site": "O4", "mean": -1.46, "tensor": [[-1.29, 0.26, -0.06], [0.17, -1.86, 0.3], [0, 0.19, -1.25]]}], "infrared_active_frequencies_cm-1": [58, 81, 81, 96, 120, 127, 131, 143, 144, 148, 152, 158, 161, 171, 182, 195, 197, 200, 206, 208, 210, 221, 235, 243, 258, 345, 348, 355, 362, 376, 388, 431, 442, 447, 470, 471, 490, 528, 535, 537, 558, 558, 567, 617, 619, 736, 899, 953, 984, 987, 1014, 1098, 1105, 1107, 1122, 1149, 1155], "permittivity_that_each_adds": [0.97, 0.05, 0.03, 0.86, 0.12, 0.0, 0.0, 0.03, 0.02, 0.16, 0.07, 0.03, 0.61, 0.04, 0.01, 0.04, 0.01, 0.05, 0.0, 0.14, 0.42, 0.01, 0.01, 0.3, 0.0, 0.0, 0.0, 0.02, 0.0, 0.0, 0.0, 0.18, 0.0, 0.01, 0.01, 0.08, 0.03, 0.0, 0.03, 0.0, 0.0, 0.07, 0.19, 0.0, 0.01, 0.03, 0.1, 0.05, 0.0, 0.01, 0.01, 0.01, 0.09, 0.04, 0.04, 0.03, 0.01], "other_optical_frequencies_cm-1": [70, 126, 156, 183, 192, 209, 212, 251, 362, 385, 437, 488, 541, 616, 732, 1013, 1112, 1138], "highest_polar_longitudinal_frequency_cm-1": 1199}, "structure": {"cell": {"a": 5.485, "b": 9.108, "c": 12.2}, "sites": [["Na", "4a", 0.1544, 0, 0], ["Na", "8c", 0.1271, 0.3268, 0.8802], ["Li", "4b", 0, 0.0399, 0.25], ["P", "8c", 0.1419, 0.3326, 0.1481], ["O", "4b", 0, 0.4097, 0.25], ["O", "8c", 0.0429, 0.3254, 0.4442], ["O", "8c", 0.147, 0.0621, 0.6276], ["O", "8c", 0.227, 0.1821, 0.1871]], "relaxed_in": "r²SCAN", "starting_structure": "a calculated one from the Materials Project"}, "ground_state": {"method": "r²SCAN", "program": "dft", "energy_above_hull_meV_per_atom": 0, "magnetic_order": "none"}, "notes_on_the_results": {"notes": ["Of the 5.03 that the ions add to the mean permittivity, 0.97 comes from the vibration at 58 cm⁻¹ (kinetic energy 66% Na and 25% O), 0.86 from that at 96 cm⁻¹ (72% Na and 23% O) and 0.61 from that at 161 cm⁻¹ (73% Na and 22% O). The polar vibrations' mean frequency, weighted by what each adds and taken over inverse squares, is 104 cm⁻¹.", "The lowest optical vibration's kinetic energy is 66% Na and 25% O, and the highest one's 56% O and 44% P."]}, "run_times": {"this_property": ["r²SCAN DFPT Γ-point phonons, permittivity and Born charges with their ground state (26 atoms, 30 k-points, further k-points of its own for the field's response): 64 s on 16 vCPUs (AMD EPYC)."]}}